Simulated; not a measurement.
{"formula": "Ag3Mg2USe6", "space_group": "C2/m", "property": "band gap", "method": {"name": "HSE06, without phonons or spin–orbit coupling", "program": "dft", "known_error": "We have no test on such magnets, and in our tests on four magnetic dioxides of actinides HSE06 missed the measured gap by 0.3 eV on average."}, "notes": ["Whether the gap is direct is judged in the zone of the magnetic cell, which is twice as large as the crystal's primitive cell and folds its bands.", "Spin–orbit coupling, which is left out, splits a partly filled f shell, and may change this gap markedly.", "The remaining notes are on the crystal's structure and ground state.", "A partly filled 5f shell has several states in r²SCAN, and a calculation can end in one that is up to 0.1 eV per atom above the lowest, with another gap and another ranking of the magnetic orders.", "The ground state's moments on uranium are the spins alone, without the orbital moments that spin–orbit coupling brings. The real moments on uranium, and their order, may be quite different, or they may vanish.", "r²SCAN puts the filled 5f levels of uranium too high and the empty ones too low, so the real gap may be much wider than r²SCAN's.", "r²SCAN can choose the wrong magnetic order, or give one to a crystal that really has none."], "structure": {"cell": {"a": 6.915, "b": 11.931, "c": 6.829, "beta": 108.2}, "sites": [["Ag", "2a", 0, 0, 0], ["Ag", "4g", 0, 0.3498, 0], ["Mg", "4h", 0, 0.1701, 0.5], ["U", "2d", 0, 0.5, 0.5], ["Se", "4i", 0.2298, 0, 0.7283], ["Se", "8j", 0.2409, 0.3311, 0.74]], "relaxed_in": "r²SCAN", "starting_structure": "a calculated one from the Alexandria database"}, "values": {"band_gap_eV": 1.41, "gap_type": "indirect", "least_direct_gap_eV": 1.53, "band_gap_with_spin_orbit_eV": null}, "ground_state": {"method": "r²SCAN", "program": "dft", "energy_above_hull_meV_per_atom": 24, "band_gap_eV": 0.82, "band_gap_with_spin_orbit_eV": 0.79, "magnetic_order": "antiferromagnetic"}, "notes_on_the_results": {"notes": ["HSE06 with spin–orbit coupling isn't set up here for magnets. The change that the coupling makes in r²SCAN would leave a gap of 1.38 eV, but what it does to this partly filled shell there needn't hold in HSE06."]}, "run_times": {"this_property": ["HSE06 single point with band energies, 2 runs (24 atoms, 18 k-points, bands at 12 k-points, spin-polarised): 20 to 26 min each on 32 vCPUs (Intel Xeon).", "PBEsol+U single point, 2 runs (24 atoms, 9 k-points, spin-polarised): 2.1 to 2.6 min each on 4 vCPUs (Intel Xeon).", "PBEsol+U search for the lowest filling of the orbitals (24 atoms, 9 k-points, spin-polarised, light settings): 14 min on 4 vCPUs (Intel Xeon).", "Together these used 26 vCPU-hours."]}}